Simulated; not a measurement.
{"formula": "Ba2YTaO6", "space_group": "I4/m", "property": "point defect", "of": {"defect": "N on O's site", "site": ["O", "4e", 0, 0, 0.2645]}, "method": {"name": "HSE06 supercell at one k-point, with the atoms held where r²SCAN left them after a search in PBEsol, and corrected for its size", "program": "VASP 6.6.1, with our DFT code for the band gap and the permittivities, and pydefect 0.10.1 for the correction"}, "notes": ["Only the nearest neighbours are listed, so longer bonds may be left out.", "In such a compound of Ta, HSE06's gap may be too wide as well as too narrow, and the levels' depths err with it.", "The remaining notes are on the crystal's structure and ground state.", "In a wide-gap oxide of Ti, V, Nb, Ta, Mo or W, the gap in r²SCAN is typically 0 to 15% below the measured edge of absorption, by our tests."], "structure": {"cell": {"a": 5.965, "c": 8.48}, "sites": [["Ba", "4d", 0, 0.5, 0.25], ["Y", "2a", 0, 0, 0], ["Ta", "2b", 0, 0, 0.5], ["O", "4e", 0, 0, 0.2645], ["O", "8h", 0.2394, 0.29, 0]], "relaxed_in": "r²SCAN", "starting_structure": "a calculated one from the Materials Project"}, "values": {"host_band_gap_eV": 5.06, "stable_charges": [3, 2, 0, -1], "transition_levels": [{"charges": "+3/+2", "above_valence_band_eV": 0.96, "below_conduction_band_eV": 4.1}, {"charges": "+2/0", "above_valence_band_eV": 1.71, "below_conduction_band_eV": 3.35}, {"charges": "0/-1", "above_valence_band_eV": 1.94, "below_conduction_band_eV": 3.12}]}, "ground_state": {"method": "r²SCAN", "program": "our DFT code", "energy_above_hull_meV_per_atom": 0, "magnetic_order": "none"}, "notes_on_the_results": {"notes": ["Charges from +3 to −1 were calculated, in a supercell of 60 atoms whose images lie 10.3 Å apart. There, at one mean-value k-point, away from Γ, VASP relaxed 17 defect structures with PBEsol, and then, with r²SCAN, the best at each charge that the defect held. A relaxation stops, often at its first step in the second functional, once it is predicted to gain under 4 meV more in the first or 8 meV in the second, and that gain is counted. One that runs out of steps may have up to 50 meV left. The size correction (after Kumagai and Oba) uses a static permittivity of 34 to 36 by axis. Of two sites it is on the one that is lowest at a charge of −1, by 0.03 eV in PBEsol. Its other charges were started only there, and on another site its levels may differ.", "VASP then ran HSE06 on five of the defect's structures and on the perfect cell, with the atoms held. Those are the states that were stable in r²SCAN or might become so, and the hybrid hasn't tested any other charge. The valence-band top is the perfect cell's highest level, moved by r²SCAN's step from its k-point to the true top, and the gap of 5.1 eV is HSE06's by our DFT code. These values leave out spin–orbit coupling, which narrows the ground state's gap by 0.07 eV.", "As the Fermi level rises through the gap, the defect's charge goes from +3 to +2, then 0, then −1. (+3/+2) lies 0.96 eV above the valence-band top and 4.10 eV below the conduction-band bottom. (+2/0) lies 1.71 eV above the valence-band top and 3.35 eV below the conduction-band bottom. It takes more than one electron at once (negative U), and there the charge +1 lies 0.18 eV higher. (0/−1) lies 1.94 eV above the valence-band top and 3.12 eV below the conduction-band bottom.", "Counting from the valence-band top, the study from r²SCAN's energies, in the same gap, has (+3/+2) at 0.79 eV; (+2/0) at 1.60 eV; (0/−1) at 1.99 eV.", "At a charge of −1, it has 1 Ta at 1.90 Å and 1 Y at 2.26 Å, where O had 1 Ta at 2.00 Å and 1 Y at 2.24 Å. At a charge of 0, with one unpaired electron and 70% of the atoms' spin on one N, it has 1 Ta at 2.05 Å and 1 Y at 2.31 Å, where O had 1 Ta at 2.00 Å and 1 Y at 2.24 Å. At a charge of +2, with one unpaired electron and 64% of the atoms' spin on one N, it has 1 O at 1.40 Å and 1 Ta at 2.11 Å, where O had 1 Ta at 2.00 Å and 1 Y at 2.24 Å (of which 1 Y is now 2.61 Å away), and lies 0.8 Å off the site, and one O atom has moved 0.8 Å towards the defect's site. At a charge of +3, it has 2 O at 1.47 to 1.51 Å and 1 Ta at 2.03 Å, where O had 1 Ta at 2.00 Å and 1 Y at 2.24 Å (of which 1 Y is now 2.92 Å away), and lies 1.0 Å off the site, and 2 O atoms have moved 0.7 to 0.8 Å towards the defect's site."], "on_the_method": {"known_error": "Only two deep acceptors' levels were checked, which were 0.06 and 0.13 eV deeper than measured."}}, "run_times": {"this_property": ["Our DFT code, HSE06 single point with band energies (10 atoms, 4×4×4 k-mesh, bands at 2 k-points): 33 s on 16 vCPUs (Intel Xeon).", "Our DFT code, r²SCAN single point with band energies (10 atoms, 5×5×5 k-mesh, bands at 4 k-points): 14 s on 4 vCPUs (Intel Xeon).", "Our DFT code, r²SCAN DFPT Γ-point phonons, permittivity and Born charges with their ground state (10 atoms, 4×4×4 k-mesh, further k-points of its own for the field's response): 20 s on 16 vCPUs (AMD EPYC).", "pydefect, finite-size charge corrections, 23 runs: 2 to 4 s each on 4 vCPUs (AMD EPYC), summing to 58 s.", "Its runs, timed or not, include those on the perfect crystal, and the semilocal search for the defect's structures."]}}